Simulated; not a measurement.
{"formula": "Y2Pt4AgGa3", "space_group": "P-4m2", "property": "orbital make-up of the electronic states", "method": {"name": "r²SCAN, with Löwdin's projections of the states", "program": "our DFT code", "known_error": "In our tests on 61 crystals, our DFT code and VASP agreed within 0.05 eV on a centre and 1 point on a share nine times in ten, but another choice of orbitals often changes a share by 10 to 60% of itself, and typically moves a centre by 0.1 eV, or by 0.3 for an early metal's d and 0.7 for a metal's p."}, "notes": ["Our DFT code projects the states on free atoms' orbitals, made orthogonal by Löwdin's method, and our own script averages over energy, so counts and shares are approximate.", "A shell's centre is the mean energy of the middle 80% of its filled states, over all its element's atoms, and its marks are the means around their 10% and 90% points. Its count includes its share of the bonds, so a formally empty shell has one too.", "Energies are from the Fermi level, and states are counted down to −12 eV, or −17 for Y 4d, Ga 4s and Ga 4p. A shell may have gaps between its marks, so its centre is a mean and needn't be a level. Weight in a distant band can pull a mark far out, and the centre too.", "Densities of states are of both spins, and are converged to about 5%, except beside narrow peaks and in dips. Those at the Fermi level are averaged over about 0.1 eV, so beside a steep edge they take in its tail.", "The rest of the states lies in shells that aren't named, such as most elements' outer s, or in no orbital, as between the atoms. Most metals' empty p shells aren't projected on, so their neighbours' counts and shares take in part of that weight.", "The d shell of Y is wide enough to take in part of the neighbours' states, so its weight in the filled states and at the Fermi level can be too high.", "These states are calculated without spin–orbit coupling, which would split Pt 5d."], "structure": {"cell": {"a": 4.022, "c": 11.495}, "sites": [["Y", "2g", 0, 0.5, 0.2505], ["Pt", "1a", 0, 0, 0], ["Pt", "1b", 0.5, 0.5, 0], ["Pt", "2g", 0, 0.5, 0.6589], ["Ag", "1c", 0.5, 0.5, 0.5], ["Ga", "1d", 0, 0, 0.5], ["Ga", "2g", 0, 0.5, 0.8706]], "relaxed_in": "r²SCAN", "starting_structure": "a calculated one from the Alexandria database"}, "values": {"filled_shells": {"Y 4d": {"electrons_per_atom": 1.9, "centre_eV": -2.96, "lower_mark_eV": -6.8, "upper_mark_eV": -0.4}, "Pt 5d": {"electrons_per_atom": 9.0, "centre_eV": -3.67, "lower_mark_eV": -5.6, "upper_mark_eV": -2.1}, "Ag 4d": {"electrons_per_atom": 9.7, "centre_eV": -5.11, "lower_mark_eV": -6.0, "upper_mark_eV": -2.9}, "Ga 4s": {"electrons_per_atom": 1.2, "centre_eV": -7.1, "lower_mark_eV": -9.2, "upper_mark_eV": -1.7}, "Ga 4p": {"electrons_per_atom": 2.3, "centre_eV": -3.65, "lower_mark_eV": -6.4, "upper_mark_eV": -0.6}}, "states_at_the_fermi_level_per_eV_per_atom": 0.42, "mean_states_per_eV_per_atom_in_ranges_from_the_fermi_level": {"−1.5 to 0 eV": 0.36, "−0.3 to 0 eV": 0.38, "0 to 0.3 eV": 0.41, "0 to 1.5 eV": 0.49}, "shares_at_the_fermi_level_percent": {"Y 4d": 31, "Ga 4p": 29, "Pt 5d": 18, "Ga 4s": 4, "Ag 4d": 2, "the rest": 16}, "states_at_the_fermi_level_per_eV_per_atom_of_its_element": {"Y 4d": 0.65, "Pt 5d": 0.19, "Ag 4d": 0.07, "Ga 4s": 0.063, "Ga 4p": 0.41}}, "ground_state": {"method": "r²SCAN", "program": "our DFT code", "energy_above_hull_meV_per_atom": 73, "magnetic_order": "none"}, "notes_on_the_results": {"notes": ["Within 1.5 eV of the Fermi level the density of states, per eV and atom and averaged over about 0.1 eV, is highest (0.68) at +0.85 eV. Within 1.5 eV of the Fermi level it is lowest (0.26) at −1.25 eV."]}, "run_times": {"this_property": ["Our DFT code, r²SCAN single point with density of states (10 atoms, 243 k-points, 1,536-point k-mesh for the density of states): 21 s on 16 vCPUs (AMD EPYC)."]}}